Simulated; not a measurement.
{"material": "amorphous Si₆₇C₃₃ at 2.352 g/cm³", "nominal_atomic_percent": {"C": 33.0, "Si": 67.0}, "how_its_cells_were_made": "Learned potentials (NEPs) cooled 6 melts of about 100 atoms (starting temperature 3100 to 3300 K) at 7.1 to 110 K/ps, at the stated density. Of several coolings of each, the amorphous one of lowest energy was annealed by the learned potential PET-MAD. The amorphous ones were 6 from the NEP fitted to PBEsol. VASP, in r²SCAN+rVV10 without spin, then relaxed each glass's atoms at 0 K. Springs hindered gas molecules from forming while it was hot. The density is an input. So fast a quench leaves far more dangling bonds than a real film has, and the composition may really crystallise or unmix.", "cell": "Number 4 of 6. One cell's values scatter about the glass's.", "atoms_in_the_cell": {"C": 33, "Si": 67}, "structure": {"method": "A learned potential's quench, last relaxed in r²SCAN+rVV10 by our DFT code.", "cubic_cell_side_angstrom": 11.716, "positions_angstrom": {"C": [[4.24, 0.98, 5.12], [11.41, 3.11, 1.77], [1.84, 5.99, 0.19], [4.42, 9.54, 5.71], [8.63, 2.59, 1.08], [3.72, 3.9, 4.71], [1.03, 3.45, 10.39], [1.49, 0.9, 0.45], [10.34, 5.15, 11.59], [2.18, 10.76, 3.94], [4.26, 0.55, 2.07], [1.75, 1.9, 3.47], [8.9, 4.81, 2.93], [2.21, 11.18, 7.11], [8.96, 1.75, 3.65], [3.94, 6.85, 4.91], [11.21, 3.52, 4.81], [6.04, 2.63, 2.78], [3.22, 5.44, 9.17], [4.98, 5.42, 0.07], [10.84, 3.83, 7.86], [11.45, 0.47, 5.32], [1.28, 5.56, 6.38], [11.06, 0.08, 2.4], [11.24, 1.18, 8.13], [3.72, 8.2, 10.64], [7.72, 4.52, 10.32], [10.34, 2.25, 10.69], [1.51, 5.17, 3.3], [1.79, 2.42, 6.54], [0.25, 6.34, 9.34], [3.29, 3.43, 1.54], [2.6, 8.01, 7.72]], "Si": [[0.56, 11.1, 1.2], [5.57, 1.67, 1.05], [11.42, 2.7, 9.24], [6.83, 5.79, 11.5], [8.14, 6.24, 1.88], [4.37, 3.56, 11.7], [2.84, 3.67, 9.81], [1.21, 7.8, 0.56], [3.5, 6.36, 10.86], [11.17, 6.5, 6.17], [1.47, 9.04, 4.33], [0.05, 8.44, 2.55], [5.11, 4.08, 6.02], [6.53, 3.67, 9.22], [0.24, 10.03, 9.66], [4.66, 8.68, 3.96], [4.59, 3.84, 2.96], [5.81, 0.06, 8.09], [6.4, 6.96, 7.51], [7.94, 3.13, 2.76], [4.74, 5.92, 1.95], [2.69, 1.68, 1.85], [3.49, 10.46, 2.41], [10.49, 4.77, 1.7], [7.62, 7.83, 10.54], [5.39, 0.99, 3.55], [2.85, 2.28, 4.93], [0.67, 3.41, 3.34], [0.78, 0.35, 3.8], [3.13, 8.16, 5.91], [3.14, 2.37, 7.89], [9.76, 2.28, 7.36], [5.1, 1.75, 6.6], [11.47, 7.88, 10.45], [9.55, 6.92, 11.59], [2.05, 11.31, 10.75], [2.51, 5.18, 1.74], [3.32, 11.08, 5.49], [7.78, 0.93, 0.7], [2.6, 5.45, 4.82], [9.93, 10.44, 3.23], [4.85, 5.18, 8.19], [1.39, 9.51, 7.68], [0.82, 0.83, 6.82], [1.82, 6.31, 8.15], [10.31, 11.35, 8.64], [10.5, 5.68, 8.25], [10.31, 10.7, 5.67], [10.13, 5.09, 4.48], [11.6, 8.83, 6.04], [9.19, 3.64, 11.27], [0.3, 2.37, 0.07], [11.65, 6.18, 3.08], [10.18, 1.95, 5.08], [0.44, 5.2, 10.84], [10.11, 1.79, 2.13], [3.93, 8.58, 8.91], [7.64, 1.63, 8.67], [8.25, 6.06, 9.08], [2.9, 9.37, 0.17], [9.07, 0.84, 10.37], [0.48, 3.82, 6.44], [3.26, 0.15, 8.63], [5.76, 6.24, 5.29], [7.92, 0.17, 3.08], [5.49, 9.44, 7.32], [6.35, 7.18, 3.18]]}}, "density": {"method": "It's an input.", "g_per_cm3": 2.35}, "pressure": {"method": "The static pressure at that density, in r²SCAN+rVV10 by our DFT code.", "known_error": "It was within 1.5 GPa of VASP's in 19 films. It depends on the quench, and isn't a prediction of a deposited film's stress.", "gpa": -6.1}, "thermal_conductivity": {"method": "Calculated by the harmonic theory of Allen and Feldman, in r²SCAN+rVV10 without spin, by our plane-wave PAW DFT code. That relaxed the cell's atoms again at its volume, to 0.003 eV/Å, and found its force constants by perturbation theory, at 500 eV and the k-point (¼, ¼, ¼). They were interpolated to 4×4×4 wavevectors, with the long-ranged forces of the Born charges. A mode's diffusivity sums its couplings to the others by the heat flux, and we gave that sum's delta function a Gaussian's standard deviation of 1.4 meV, which is four spacings of the lower half of the modes. The modes have Bose–Einstein statistics, and the structure is frozen at every temperature. Anharmonicity, the long free paths of sound waves, any electrons' heat and a film's interfaces are left out.", "known_error": "It failed its check, and can read far too low. For 17 films of silicon nitride, silicon and carbon at room temperature, it gave a median 0.7 of the measured value, and 0.4 to 1.0 for eight in ten. It told them apart no better than one constant does. Hydrogenated silicon came out at a third of the measured value, and a bulk diamond-like carbon at under a tenth. Three carbon films read 0.8 to 1.5 at room temperature, and 0.4 to 0.9 at 100 K.", "cautions": ["Some of these results are doubtful; see the notes after them."], "at_300_k_w_per_m_k": 0.723, "along_x_y_and_z_at_300_k_w_per_m_k": [0.655, 0.708, 0.806], "by_temperature_w_per_m_k": {"100 K": 0.342, "150 K": 0.504, "200 K": 0.609, "250 K": 0.678, "300 K": 0.723, "400 K": 0.777, "500 K": 0.805, "600 K": 0.822}, "notes_on_the_results": {"cautions": ["In this cell, halving or doubling the Gaussian changes the value at 100 K by 14%."]}}, "dielectric_response": {"method": "Perturbation theory in r²SCAN+rVV10 by our DFT code, on a shifted 2×2×2 mesh, with the ions' part from the harmonic modes at Γ. One soft mode can dominate that part in a cell.", "known_error": "These weren't checked against measurements, and defect levels in a quenched cell's gap can inflate them. In 16 cells the electronic constant was a median 7% above that of a method in VASP, and the static one 11%.", "electronic_dielectric_constant": 13.7, "static_dielectric_constant": 17.2, "mean_born_charges_e": {"C": -2.96, "Si": 1.46}}, "notes_on_the_results": {"remarks": ["The cells that count have small voids, as 2% of their volume lies over 2.5 Å from any atom."]}, "run_times": ["r²SCAN+rVV10 relaxation, perturbation theory with a field and Allen–Feldman sums in our DFT code (100 atoms): 838 s on 16 vCPUs (AMD EPYC)."]}